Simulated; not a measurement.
{"material": "amorphous In₄₇Zn₂₇Zr₁₆Ga₁₀ oxide", "nominal_atomic_percent": {"Ga": 4.09, "In": 19.22, "O": 59.1, "Zn": 11.04, "Zr": 6.54}, "how_its_cells_were_made": "The learned potential PET-MAD-S 1.6 cooled 6 melts of about 100 atoms (starting temperature 3100 to 3600 K) at 69 to 240 K/ps, with its pressure corrected to DFT's, to 45% of their starting temperature, and then to 300 K in a few ps. VASP, in r²SCAN+rVV10 without spin, then relaxed each glass's atoms and volume at 0 K. Springs kept the hot anions from pairing. So fast a quench leaves more disorder than a real glass has, and the composition may really crystallise or unmix.", "cell": "Number 6 of 6. One cell's values scatter about the glass's.", "atoms_in_the_cell": {"Ga": 5, "In": 19, "O": 59, "Zn": 11, "Zr": 6}, "structure": {"method": "A learned potential's quench, last relaxed in r²SCAN+rVV10 by our DFT code.", "cubic_cell_side_angstrom": 10.897, "positions_angstrom": {"Ga": [[7.35, 1.72, 10.84], [8.41, 4.41, 1.21], [10.87, 8.72, 0.31], [0.36, 4.7, 2.89], [1.81, 3.25, 9.02]], "In": [[5.22, 4.4, 4.82], [4.06, 2.68, 2.62], [0.64, 5.43, 10.56], [0.11, 8.03, 3.43], [8.19, 7.15, 0.02], [7.89, 6.8, 5.35], [5.23, 4.73, 10.62], [6.16, 3.2, 8.1], [9.49, 1.95, 8.03], [5.5, 6.76, 2.15], [3.02, 7.64, 10.08], [7.97, 8.95, 2.73], [1.43, 10.67, 8.98], [5.56, 9.14, 4.92], [6.94, 1.28, 5.14], [4.07, 1.4, 10.51], [2.77, 6.85, 4.83], [1.76, 10.0, 5.24], [0.8, 4.15, 6.43]], "O": [[8.21, 3.57, 7.73], [10.46, 0.12, 8.32], [3.54, 8.75, 5.46], [0.54, 3.74, 4.4], [1.29, 7.38, 0.34], [1.68, 5.96, 6.74], [1.38, 4.5, 1.39], [1.55, 9.53, 3.06], [5.14, 0.14, 5.98], [1.0, 10.22, 0.14], [9.39, 8.73, 10.07], [5.67, 2.74, 6.16], [5.99, 2.05, 3.33], [0.97, 8.08, 5.44], [5.11, 4.91, 8.54], [6.73, 8.27, 1.0], [9.58, 5.97, 6.62], [1.62, 8.54, 8.47], [3.63, 2.99, 4.63], [5.88, 0.62, 0.33], [7.25, 4.91, 4.88], [4.8, 1.47, 8.48], [7.39, 10.22, 4.44], [8.83, 1.97, 4.27], [6.93, 5.53, 1.02], [0.11, 1.67, 2.44], [10.59, 10.62, 4.95], [7.9, 0.47, 7.01], [8.3, 2.62, 1.24], [4.17, 6.37, 0.44], [4.16, 3.2, 0.62], [9.16, 8.11, 4.34], [1.27, 6.27, 3.39], [8.04, 10.77, 1.75], [7.59, 6.49, 8.99], [2.12, 1.09, 4.92], [3.16, 0.87, 1.64], [3.87, 9.4, 0.05], [3.58, 7.62, 2.76], [4.94, 10.03, 3.02], [4.25, 5.88, 5.84], [10.71, 6.42, 8.92], [9.78, 8.09, 1.69], [2.65, 10.79, 7.25], [9.38, 5.29, 10.77], [6.62, 9.49, 8.95], [9.41, 4.84, 2.73], [4.21, 7.57, 8.39], [6.64, 8.05, 6.42], [10.65, 2.38, 6.38], [2.0, 1.65, 9.96], [2.4, 4.93, 9.5], [10.85, 3.66, 8.79], [4.48, 4.94, 2.86], [9.49, 8.76, 7.18], [8.42, 0.94, 9.62], [6.57, 7.59, 3.7], [2.5, 3.04, 7.31], [6.68, 3.26, 10.1]], "Zn": [[9.13, 1.27, 2.35], [8.58, 3.82, 4.18], [2.83, 5.82, 1.91], [3.52, 5.6, 7.68], [8.96, 9.82, 5.59], [6.14, 7.49, 8.16], [5.99, 0.03, 7.77], [3.41, 8.97, 7.39], [6.24, 0.43, 2.34], [5.86, 9.58, 10.74], [1.26, 1.02, 1.11]], "Zr": [[8.69, 9.98, 8.63], [3.29, 9.6, 2.04], [3.65, 1.68, 6.24], [9.07, 5.23, 8.47], [0.12, 1.63, 4.51], [0.19, 7.49, 7.28]]}}, "density": {"method": "The volume that VASP's r²SCAN+rVV10 gave after the learned potential's quench.", "known_error": "It was 4% from the measured density (root mean square) in 45 oxide glasses and dense films.", "g_per_cm3": 6.08}, "thermal_conductivity": {"method": "Calculated by the harmonic theory of Allen and Feldman, in r²SCAN+rVV10 without spin, by our plane-wave PAW DFT code. That relaxed the cell's atoms again at its volume, to 0.003 eV/Å, and found its force constants by perturbation theory, at 500 eV and Γ. They were interpolated to 4×4×4 wavevectors, with the long-ranged forces of the Born charges. A mode's diffusivity sums its couplings to the others by the heat flux, and we gave that sum's delta function a Gaussian's standard deviation of 0.98 meV, which is four spacings of the lower half of the modes. The modes have Bose–Einstein statistics, and the structure is frozen at every temperature. Anharmonicity, the long free paths of sound waves, any electrons' heat and a film's interfaces are left out.", "known_error": "It usually reads low, and it failed its check on films. For about 55 bulk oxide glasses at room temperature, it gave a median 0.8 of the measured value, and 0.65 to 1.1 for eight in ten. About a quarter of those were measured as diffusivities, which we multiplied by our own heat capacities. For 19 oxide and nitride films the median was 0.8 too, but that range was 0.5 to 1.6, and it predicted the changes between one laboratory's films no better than assuming none. In–Zn and In–Ga–Zn oxides read 0.45 to 0.75, and no oxide of Hf or Zr could be checked. Other temperatures are nearly unchecked, and the cold values can be much lower still, as Si₃N₄'s was at 100 K.", "at_300_k_w_per_m_k": 0.782, "along_x_y_and_z_at_300_k_w_per_m_k": [0.804, 0.767, 0.776], "by_temperature_w_per_m_k": {"100 K": 0.441, "150 K": 0.579, "200 K": 0.673, "250 K": 0.738, "300 K": 0.782, "400 K": 0.836, "500 K": 0.866, "600 K": 0.883}}, "dielectric_response": {"method": "Perturbation theory in r²SCAN+rVV10 by our DFT code, on a shifted 2×2×2 mesh, with the ions' part from the harmonic modes at Γ. One soft mode can dominate that part in a cell.", "known_error": "These weren't themselves checked against measurements. In 356 oxide cells both constants were a median 2% above those of a method in VASP, whose static constant erred by about 25% against measured oxides. That one was 1.6 to 1.8 times too high for five of nine films with much La or Zr, and only 0.4 to 0.6 of the four highest measured constants, those of Nb₂O₅, SrTa₂O₆, LaLuO₃ and a bismuth borate.", "electronic_dielectric_constant": 4.25, "static_dielectric_constant": 15.6, "mean_born_charges_e": {"Ga": 2.93, "In": 3.26, "O": -2.21, "Zn": 2.14, "Zr": 5.01}}, "notes_on_the_results": {"remarks": ["2 of the 6 melts showed Bragg peaks at first, and ended amorphous only when cooled again, faster."]}, "run_times": ["r²SCAN+rVV10 relaxation, perturbation theory with a field and Allen–Feldman sums in our DFT code (100 atoms): 696 s on 16 vCPUs (AMD EPYC)."]}